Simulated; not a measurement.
{"fragment": "Ta(cyclo[CCHCHCHCH])(CO)4", "formula": "TaC9H4O4", "face": "ε-TaN(10-11)", "about": "Part of a network of reactions for the thermal atomic layer deposition of TaN on itself. The slab was cut from the crystal at rev-vdW-DF2's lattice (a = 5.210, c = 2.913 Å), and is 9.2 Å thick, with its lowest 58% of atoms held and N outermost. In rev-vdW-DF2 it had the lowest surface energy of 12 endings with the film's own formula, of 4 low-index faces that aren't polar, each in its smallest cell. In rev-vdW-DF2's tests of this slab with Cl, CO and an adatom, a finer k-mesh than the energies' moved an energy of adsorption by up to 0.02 eV (0.7%), a wider cell (where the site was the same) by 0.006 eV (0.3%), and more held layers by 0.03 eV (1.1%), where the percentages are of those energies' mean size. Vibrations are taken on a rigid slab, so by the reduced mass the stretch of a bond to one of its N, other than H's, can be a quarter or more too low. The film is taken to be this form of the crystal, though it may grow in another, or be amorphous.", "method": "Plane-wave PAW DFT. rev-vdW-DF2 made the structures and vibrations, from starts that learned potentials proposed, and r²SCAN+rVV10, optB88-vdW and RPBE are single points on those structures. optB88-vdW is close kin to rev-vdW-DF2, so their agreement shows little, and RPBE has no dispersion, so it binds large fragments too weakly. A star marks what is adsorbed. Each fragment is alone in its cell on a clean face, where a film that grows is crowded and rough. Energies are electronic, with no zero-point energy unless they say so. The slab is Ta84N84, with its lowest 98 atoms held, in a cell of 1.96 nm² by 27.5 Å, with a dipole correction. Its k-mesh is 2×2 shifted for structures and 2×2 shifted for energies, which are extrapolated from a Gaussian smearing of 0.2 eV. Each energy had a search for lower electronic states. rev-vdW-DF2's also tested for a magnet, and the other methods have spin only where it found one. Free molecules and solids were relaxed in rev-vdW-DF2 too, in cells and meshes of their own, and each method has one cutoff for them and the slab. Atoms count as bonded within 1.22 times the sum of their covalent radii plus 0.1 Å, and hollows of different stacking aren't told apart. Wavenumbers are with the slab held still, so by the reduced mass the stretch of a bond to one of its atoms is too low, by up to about half where that atom is much the lighter.", "search": "The learned potential PET-MAD relaxed 112 starts, which were made by docking it at random sites. It then tried 96 changes to the lowest. Another learned potential relaxed 144 more starts. DFT relaxed 5 of the proposed structures. Its state came from none of those searches' starts, but from a second search or a saddle's descent.", "known_errors": ["Against 9 binding energies of H, O and small molecules on Ru, Rh and Ir, derived from measurements, the mean absolute error was 0.33 eV (29% of the mean size) in rev-vdW-DF2, 0.49 (43%) in r²SCAN+rVV10, 0.33 (29%) in optB88-vdW and 0.29 (25%) in RPBE. In rev-vdW-DF2, all of them were too strong. RPBE's error is mostly that of NH₃ and two alkanes, which it binds too weakly or not at all. In rev-vdW-DF2, 7 differences between them of over 0.2 eV (0.61 on average) were 25% off, and 100% had the right sign. So rev-vdW-DF2 missed our pass mark (0.2 eV and 25%, with differences under 50% off and 85% right in sign). Trends between faces are barely tested. No measured case had a halogen, a precursor or a large ligand, or was on Mo or a compound.", "In all 26 whole reactions that were checked against tabulated enthalpies (of metal halides, carbonyls and RuO₄), all four methods put the way from the gaseous precursor to the film too far uphill, by a mean 1.6 to 1.9 eV a molecule (47% to 57% of the mean size). Their spread doesn't show this error, and how it's shared among the steps is unknown.", "A random 75 early fragments were searched again, about three times as hard and from another seed. In rev-vdW-DF2 that found a state over 0.1 eV lower (3% of a mean formation energy) in 6 of them, by at most 0.8 eV. The larger ones among them had had about 50 to 65 starts on PET-MAD, where later ones have 112."], "first_starts_that_became_something_else_on_PET-MAD": {"Ta(cyclo[C(CO)CHCHCHCH])(CO)3*": 51, "Ta(cyclo[C(CO)CHCHCHCH])(OCCO)(CO)*": 5, "Ta(cyclo[C(C(CO)(O))CHCHCHCH])(CO)2*": 5, "Ta(cyclo[CCHCHCHCH])(OCC(O)CO)(CO)*": 5, "others": 18}, "formation_energy_eV": {"reaction": "Ta(solid) + 9 CH4(g) + 4 H2O(g) → Ta(cyclo[CCHCHCHCH])(CO)4* + 20 H2(g)", "rev-vdW-DF2": 8.72, "r²SCAN+rVV10": 10.0, "optB88-vdW": 8.22, "RPBE": 12.63, "range": "4.41 eV, 45% of their mean size (1.78 eV without RPBE)", "signs": "agree"}, "in_rev-vdW-DF2": {"bonded": "Ta to 2 N and 3 Ta; C to 1 Ta (×5); C to 2 Ta (×2); O to 2 Ta; O to 1 Ta", "bonds_to_the_slab_Å": {"Ta1–N(s)": [2.05, 2.45], "Ta1–Ta(s)": [3.01, 3.04, 3.15], "C2–Ta(s)": [2.48], "C3–Ta(s)": [2.44], "C5–Ta(s)": [2.48], "C7–Ta(s)": [2.44], "C9–Ta(s)": [2.41], "C13–Ta(s)": [2.31, 2.34], "O14–Ta(s)": [2.13, 2.26], "C17–Ta(s)": [2.15, 2.3], "O18–Ta(s)": [2.14]}, "own_bonds_Å": {"Ta1–C2": 2.38, "C2–C3": 1.45, "C3–C5": 1.44, "C5–C7": 1.41, "C2–C9": 1.44, "C7–C9": 1.44, "Ta1–C11": 2.15, "C11–O12": 1.16, "Ta1–C13": 2.08, "C13–O14": 1.36, "Ta1–C15": 2.12, "C15–O16": 1.15, "Ta1–C17": 2.54, "C17–O18": 1.28}, "bader_charge_e": -2.08, "bader_charges_e": {"Ta1": 1.96, "C2": -0.32, "C3": -0.21, "C5": -0.19, "C7": -0.15, "C9": -0.18, "C11": 0.72, "O12": -1.09, "C13": -0.35, "O14": -1.14, "C15": 0.84, "O16": -1.09, "C17": -0.03, "O18": -1.12}, "work_function_eV": {"clean": 4.27, "with_it": 4.48}, "d_band_centre_of_the_bonded_atoms_when_clean_eV": 0.91, "largest_move_of_a_slab_atom_Å": 0.29, "wavenumbers_cm-1": "38 41 49 80 97 105 113 134 157 171 204 270 276 304 314 320 326 348 359 367 384 393 405 412 432 445 458 496 550 571 633 775 803 820 830 851 884 998 1006 1046 1060 1093 1155 1258 1293 1323 1348 1411 1919 1988 3093 3107 3135 3145", "poses_and_their_eV_above_it_on_the_structures_mesh": [["Ta to 2 N and 3 Ta; C to 1 Ta (×5); C to 2 Ta (×2); O to 2 Ta; O to 1 Ta", 0.0], ["Ta to 1 N and 2 Ta; C to 2 Ta (×2); C to 1 Ta (×2); C to 3 Ta; H to 1 Ta; O to 2 Ta; O to 1 Ta", 0.25], ["Ta to 1 N and 2 Ta; C to 3 Ta; C to 2 Ta (×2); H to 1 Ta; C to 1 Ta (×2); O to 1 Ta (×2)", 0.39]], "structure_Å": "Ta1 0.00 0.00 1.24; C2 -0.17 -2.29 1.86; C3 0.80 -3.33 1.64; H4 1.88 -3.19 1.61; C5 0.15 -4.61 1.65; H6 0.65 -5.58 1.62; C7 -1.24 -4.39 1.80; H8 -2.01 -5.16 1.83; C9 -1.44 -2.97 1.92; H10 -2.40 -2.51 2.11; C11 -1.09 1.62 2.14; O12 -1.69 2.37 2.78; C13 1.99 0.43 0.83; O14 2.96 1.38 0.68; C15 0.58 -0.07 3.27; O16 0.93 -0.12 4.37; C17 -2.45 -0.43 0.71; O18 -3.56 -0.40 1.36; Ta(s) -1.59 -0.59 -1.25; Ta(s) 1.84 -1.10 -0.93; N(s) -0.49 1.25 -0.82; Ta(s) 1.40 2.26 -0.47; N(s) 0.00 -1.39 -0.27; Ta(s) -0.65 -3.34 -0.33; Ta(s) 4.18 1.25 -1.20; Ta(s) -4.21 0.43 -0.50"}, "doubts": ["Some of these results are doubtful; see the notes after them."], "notes_on_the_results": {"doubts": ["It has a ring that lies on the slab, and holds its Ta by only one carbon, so it's well on the way to splitting.", "In DFT 2 of its 5 starts didn't stay whole, and the lowest of those became Ta(cyclo[CCHCHCHCH])(OCCO)(CO)2*, so this minimum may be a high and short-lived one, whose energy is no guide to how strongly the face binds it."]}, "run_times": ["a search for a fragment's poses with the learned potential PET-MAD (186 atoms): 3,040 s on 16 vCPUs (Intel Xeon).", "relaxations with a learned potential, and not DFT (186 atoms): 54 s on one shared H100.", "rev-vdW-DF2 relaxation of a slab, 6 runs (168 to 186 atoms): 202 to 2,474 s each on 16 vCPUs (AMD EPYC, Intel Xeon).", "a run of the DFT code that needed more memory, 2 runs (168 to 186 atoms): 312 to 1,138 s each on 16 vCPUs (AMD EPYC, Intel Xeon).", "rev-vdW-DF2 single point on a slab, with a search for lower electronic states, 2 runs (168 to 186 atoms): 552 to 890 s each on 32 vCPUs (AMD EPYC).", "r²SCAN+rVV10 single point on a slab, with a search for lower electronic states, 2 runs (168 to 186 atoms): 1,000 to 1,075 s each on 16 vCPUs (Intel Xeon).", "optB88-vdW single point on a slab, with a search for lower electronic states, 2 runs (168 to 186 atoms): 496 to 732 s each on 16 vCPUs (Intel Xeon).", "RPBE single point on a slab, with a search for lower electronic states, 2 runs (168 to 186 atoms): 431 to 695 s each on 16 vCPUs (Intel Xeon).", "rev-vdW-DF2 single point on a slab, with a search for lower electronic states (168 atoms): 192 s on 16 vCPUs (AMD EPYC).", "rev-vdW-DF2 force constants of an adsorbate by finite differences in the DFT code, 3 runs (186 atoms): 2,928 to 3,733 s each on 16 vCPUs (AMD EPYC)."]}